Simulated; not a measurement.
{"formula": "La", "space_group": "P6/mmm", "property": "relaxed structure and formation energy", "method": {"name": "r²SCAN", "program": "dft", "known_error": "On elements in our tests, it missed measured volumes by 1.5% on average. Its competing phases and elements may have used any of our builds. Put on one zero, their energies agreed within 0.13 meV per atom in nine of ten, but about one magnetic run in fifty ended in another state."}, "notes": ["A learned potential took the relaxation's first steps, and DFT finished it. No distortion of lower symmetry was looked for, except any that an order of spins or orbitals brings, so the crystal may be unstable against one.", "The hull is built from a list of measured and predicted phases of these elements, in the same method. Most of those were relaxed by a learned potential and then loosely by DFT, which in a few left the potential's cell as it was.", "The states at the Fermi level are averaged over about 0.1 eV.", "A label such as La1 counts that element's sites, in the structure's order."], "structure": {"cell": {"a": 5.973, "c": 3.619}, "sites": [["La", "1a", 0, 0, 0], ["La", "2d", "1/3", "2/3", 0.5]], "relaxed_in": "r²SCAN", "before_relaxation": {"source": "a calculated one from the Alexandria database", "space_group": "P6/mmm", "cell": {"a": 5.94, "c": 3.597}, "sites": [["La", "1a", 0, 0, 0], ["La", "2d", "1/3", "2/3", 0.5]]}}, "values": {"formation_energy_eV_per_atom": 0.012, "energy_above_hull_meV_per_atom": 12, "cohesive_energy_eV_per_atom": 3.92, "band_gap_eV": 0.0, "states_at_fermi_level_per_eV_per_atom": 1.4, "unenhanced_sommerfeld_coefficient_mJ_per_K2_per_mol_of_atoms": 3.3, "density_g_per_cm3": 6.19, "volume_Å3_per_atom": 37.28, "magnetic_order": "none", "dimensions_of_bonding": 3, "is_polar": false, "nearest_neighbours_Å": {"La–La": 3.45}, "neighbours": {"La1": "14 La (2 at 3.62 and 12 at 3.89 Å)", "La2": "11 La (3 at 3.45, 2 at 3.62 and 6 at 3.89 Å)"}}, "measured": ["Measured on La (P63/mmc): Sommerfeld coefficient 10 mJ/(K²·mol of atoms) (low temperature).", "Measured on La (hex, P63/mmc): Sommerfeld coefficient 10 mJ/(K²·mol of atoms).", "Measured on La (α, A3', P63/mmc): Sommerfeld coefficient 9.8 mJ/(K²·mol of atoms).", "Measured on La (fcc, Fm-3m): band gap 0 eV (a metal, no gap).", "Measured on La (phase not stated): band gap 0 eV (a metal, no gap).", "Measured on La (P63/mmc): cohesive energy 431 kJ/mol (atomisation enthalpy).", "Measured on La (P63/mmc): cohesive energy 104 kcal/mol (heat of atomization).", "Measured on La (P63/mmc): cohesive energy 4.491 eV per atom.", "Measured on La (hexagonal, P63/mmc): density 6.145 g/cm³ (293 K).", "Measured on La (hexagonal close-packed, P63/mmc): density 6.17 g/cm³ (293 K).", "Measured on La (Fm-3m): volume 37.30 Å³/atom (diffraction).", "Measured on La (Fm-3m): volume 37.13 Å³/atom (diffraction).", "Measured on La (Fm-3m): volume 37.03 Å³/atom (diffraction)."], "notes_on_the_results": {"notes": ["The formation energy is relative to double hcp La.", "Another structure of this formula, a measured one (COD 9008525) in space group P6_3/mmc, lies 12 meV per atom below the crystal. That structure has a formation energy of 0.000 eV per atom and 37.2 Å³ per atom, and is listed with 4 atoms in its primitive cell. On its own mesh of k-points, that structure's gap is zero in r²SCAN.", "No lower state came from starting with parallel or opposed spins."]}, "run_times": {"relaxation_and_ground_state": ["The learned potential PET-MAD, first guess at the structure, which DFT may not use (3 atoms): 12 s on 4 vCPUs (AMD EPYC).", "r²SCAN single point, 6 runs: from 5 s (3 atoms, 360 k-points, light settings) to 9 s (3 atoms, 360 k-points, spin-polarised, light settings) on 4 vCPUs (AMD EPYC), summing to 40 s.", "r²SCAN relaxation (3 atoms, 490 k-points, 6 steps): 10 s on 4 vCPUs (AMD EPYC).", "r²SCAN relaxation (3 atoms, 2,178 k-points, 5 steps): 9 s on 16 vCPUs (AMD EPYC).", "r²SCAN single point with band energies (3 atoms, 539 k-points, bands at 180 k-points): 8 s on 4 vCPUs (AMD EPYC).", "Together these used 7.1 vCPU-minutes."]}}